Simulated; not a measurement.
{"formula": "Li3Ce3HfS8", "space_group": "R-3m", "property": "relaxed structure and formation energy", "method": {"name": "r²SCAN", "program": "dft", "known_error": "On compounds other than oxides and halides in our tests, it missed measured formation enthalpies by 0.06 eV per atom and volumes by 1.6% on average. Its competing phases and elements may have used any of our builds. Put on one zero, their energies agreed within 0.13 meV per atom in nine of ten, but about one magnetic run in fifty ended in another state."}, "notes": ["A learned potential took the relaxation's first steps, and DFT finished it. No distortion of lower symmetry was looked for, except any that an order of spins or orbitals brings, so the crystal may be unstable against one.", "The values with spin–orbit coupling rest on a further run, with no atom moved and the spins started along c. All the others leave it out.", "The hull is built from a list of measured and predicted phases of these elements, in the same method. Most of those were relaxed by a learned potential and then loosely by DFT, which in a few left the potential's cell as it was.", "In our tests the cohesive energies of 22 transition metals missed by 0.4 eV per atom on average, and a compound carries its elements' errors in proportion.", "A label such as S1 counts that element's sites, in the structure's order.", "The formation energy is relative to bcc Li, fcc Ce, hcp Hf and orthorhombic S₈.", "Our list of phases has no other structure of this formula, so none was compared.", "r²SCAN leaves the 4f electron of trivalent Ce at the Fermi level, which can make an insulator a metal. A partly filled 4f shell has several states in r²SCAN, and a calculation can end in one that is up to 0.1 eV per atom above the lowest.", "Its gap is called direct or indirect in the zone of the magnetic cell, which is twice as large as the crystal's primitive cell and folds its bands.", "Beside the open 4f shell of trivalent Ce, Eu or Yb, the gap in r²SCAN usually opens at the 4f levels, and was 4 to 8 times too narrow in our tests on five oxides.", "r²SCAN can choose the wrong magnetic order, or give one to a crystal that really has none.", "The moment on Ce is the spin alone, without the orbital moment, which opposes the spin and is usually larger."], "caution": "Some of these results are doubtful; see the notes after them.", "values": {"formation_energy_eV_per_atom": -2.014, "energy_above_hull_meV_per_atom": 47, "cohesive_energy_eV_per_atom": 5.12, "band_gap_eV": 0.51, "gap_is_direct": true, "least_direct_gap_eV": 0.51, "density_g_per_cm3": 4.21, "volume_Å3_per_atom": 23.06, "magnetic_order": "antiferromagnetic", "kind_of_order_is_decided_in_this_method": false, "net_moment_μB_per_formula_unit": 0.0, "formation_energy_with_spin_orbit_eV_per_atom": -2.011, "band_gap_with_spin_orbit_eV": 0.47, "dimensions_of_bonding": 3, "is_polar": false, "nearest_neighbours_Å": {"Hf–S": 2.57, "Li–S": 2.73, "Ce–S": 2.81}, "neighbours": {"Li": "6 S (4 at 2.73 and 2 at 2.77 Å) [LiS₆ octahedron, angles 84 to 96°]", "Ce": "6 S (2 at 2.81 and 4 at 2.86 Å) [CeS₆ octahedron, angles 78 to 102°]", "Hf": "6 S at 2.57 Å [HfS₆ octahedron]", "S1": "3 Li at 2.77 Å and 3 Ce at 2.81 Å", "S2": "1 Hf at 2.57 Å, 2 Li at 2.73 Å and 2 Ce at 2.86 Å"}, "shortest_distances_of_other_pairs_Å": {"Li–Ce": 3.84, "Li–Hf": 3.84}, "lowest_mixture_of_other_formulas": [{"formula": "Li2HfS3", "space_group": "C2/m", "share_of_atoms": 0.4, "formation_energy_eV_per_atom": -1.739, "structure_is_from": "Alexandria"}, {"formula": "Ce2S3", "space_group": "Pnma", "share_of_atoms": 0.333, "formation_energy_eV_per_atom": -2.422, "structure_is_from": "the Materials Project"}, {"formula": "LiCeS2", "space_group": "Pnma", "share_of_atoms": 0.267, "formation_energy_eV_per_atom": -2.09, "structure_is_by_analogy": true}], "energy_above_that_mixture_meV_per_atom": 47}, "structure": {"cell": {"a": 8.089, "c": 18.316}, "sites": [["Li", "9d", 0.5, 0, 0.5], ["Ce", "9e", 0.5, 0, 0], ["Hf", "3a", 0, 0, 0], ["S", "6c", 0, 0, 0.2478], ["S", "18h", 0.1506, 0.8494, 0.0804]], "relaxed_in": "r²SCAN", "before_relaxation": {"source": "a calculated one from the Alexandria database", "space_group": "R-3m", "cell": {"a": 8.008, "c": 18.375}, "sites": [["Li", "9d", 0.5, 0, 0.5], ["Ce", "9e", 0.5, 0, 0], ["Hf", "3a", 0, 0, 0], ["S", "6c", 0, 0, 0.2467], ["S", "18h", 0.1523, 0.8477, 0.0804]]}}, "notes_on_the_results": {"notes": ["Through its 6 S, Li shares edges with 4 Li, 4 Ce and 2 Hf, and corners with 6 Ce. Through its 6 S, Ce shares edges with 4 Li, 4 Ce and 2 Hf, and corners with 6 Li. Through its 6 S, Hf shares edges with 6 Li and 6 Ce.", "The magnetic order is undecided, since the lowest states are too close to rank with confidence.", "The magnetic order is in doubt, since the runs that ranked the orders may have filled the orbitals differently."]}, "run_times": {"relaxation_and_ground_state": ["The learned potential PET-MAD, first guess at the structure, which DFT may not use (15 atoms): 15 s on 4 vCPUs (Intel Xeon).", "r²SCAN single point, 2 runs (15 atoms, spin-polarised): 72 s (3×3×3 k-mesh) and 2.1 min (4×4×4 k-mesh, light settings) on 4 vCPUs (Intel Xeon).", "r²SCAN single point, 9 runs (spin-polarised): from 56 s (15 atoms, 4×4×4 k-mesh, light settings) to 12 min (30 atoms, 32 k-points, light settings) on 16 vCPUs (Intel Xeon), summing to 32 min.", "r²SCAN relaxation (15 atoms, 5×5×5 k-mesh, spin-polarised, 7 steps): 2.7 min on 16 vCPUs (Intel Xeon).", "r²SCAN single point (15 atoms, 4×4×4 k-mesh, light settings): 13 s on 4 vCPUs (Intel Xeon).", "r²SCAN single point, with its SCF unconverged (30 atoms, 32 k-points, spin-polarised, light settings): 5.5 min on 16 vCPUs (Intel Xeon).", "r²SCAN single point with band energies, 3 runs (30 atoms, spin-polarised): from 4.6 min (24 k-points, bands at 12 k-points) to 10 min (64 k-points, bands at 77 k-points) on 16 vCPUs (Intel Xeon), summing to 24 min.", "r²SCAN+SOC single point with band energies (30 atoms, 24 k-points, bands at 12 k-points): 24 min on 16 vCPUs (Intel Xeon).", "Together these used 24 vCPU-hours."]}}